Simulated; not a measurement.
{"formula": "Mg14AlSi", "space_group": "Amm2", "property": "plasma frequency and Fermi velocity", "method": {"name": "r²SCAN", "program": "The DFT code and BoltzTraP2 26.3.1", "known_error": "In our tests on 28 metals, its plasma frequencies missed the measured ones by 13% in the median and were mostly too high, most of all in the magnets Fe and FeSn, at 1.7 and 2.6 times the measured."}, "notes": ["BoltzTraP2 interpolated the bands from 5211 irreducible k-points. The sums over the Fermi surface are at 300 K, without spin–orbit coupling. The plasma frequency is Drude's, unscreened. All electrons are taken to have one mean free path λ, which isn't calculated. Correlations that make electrons heavier are left out."], "caution": "The crystal's structure or ground state is in some doubt; see the notes after the results.", "structure": {"cell": {"a": 10.076, "b": 6.305, "c": 10.762}, "sites": [["Mg", "2a", 0, 0, 0], ["Mg", "2a", 0, 0, 0.4993], ["Mg", "4c", 0.2514, 0, 0.6682], ["Mg", "4c", 0.2546, 0, 0.1679], ["Mg", "4d", 0, 0.2491, 0.2525], ["Mg", "4e", 0.5, 0.2493, 0.7459], ["Mg", "8f", 0.2645, 0.2481, 0.9215], ["Al", "2b", 0.5, 0, 0.5037], ["Si", "2b", 0.5, 0, 0.0058]], "relaxed_in": "r²SCAN", "starting_structure": "a calculated one from the Alexandria database"}, "values": {"plasma_frequency_eV": 5.07, "rms_fermi_velocity_1e5_m_per_s": 7.62, "resistivity_times_mean_free_path_1e-16_ohm_m2": 15.4, "lowest_plasma_frequency_eV": 4.74, "highest_plasma_frequency_eV": 5.36, "resistivity_times_mean_free_path_along_best_axis_1e-16_ohm_m2": 13.9, "resistivity_times_mean_free_path_along_worst_axis_1e-16_ohm_m2": 17.2}, "ground_state": {"method": "r²SCAN", "program": "dft", "energy_above_hull_meV_per_atom": 82, "magnetic_order": "none"}, "notes_on_the_results": {"notes": ["The plasma frequency is 5.36 eV along a, 5.09 along c and 4.74 along b, with a root mean square of 5.07. On their own k-mesh, these sums have 0.36 states per eV and atom at the Fermi level.", "The resistivity times λ is 13.9 × 10⁻¹⁶ Ω m² along a, 15.4 along c and 17.2 along b, with a harmonic mean of 15.4.", "The remaining notes are on the crystal's structure and ground state.", "Another structure of this formula, one from the Materials Project in space group P-6m2, lies 6 meV per atom below the crystal."]}, "run_times": {"this_property": ["r²SCAN single point with band energies, 13 runs (16 atoms, 144 k-points): from 9 s (bands at 52 k-points) to 1.9 min (bands at 1,737 k-points) on 16 vCPUs, summing to 11 min.", "BoltzTraP2, band interpolation and Boltzmann transport, 5 runs (16 atoms, 9 bands): from 8 s (52 irreducible k-points) to 23 s (1,799 irreducible k-points) on 4 vCPUs (Intel Xeon), summing to 68 s.", "BoltzTraP2, band interpolation and Boltzmann transport (16 atoms, 9 bands, 5,211 irreducible k-points): 99 s on 32 vCPUs (AMD EPYC).", "Together these used 3.9 vCPU-hours."]}}